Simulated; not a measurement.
{"formula": "Ti11Co4Al9", "space_group": "Cmmm", "property": "relaxed structure and formation energy", "method": {"name": "r²SCAN", "program": "dft", "known_error": "On magnetic metals in our tests, it missed measured formation enthalpies by 0.08 eV per atom and volumes by 2% on average. Its competing phases and elements may have used any of our builds. Put on one zero, their energies agreed within 0.13 meV per atom in nine of ten, but about one magnetic run in fifty ended in another state."}, "notes": ["A learned potential took the relaxation's first steps, and DFT finished it. No distortion of lower symmetry was looked for, except any that an order of spins or orbitals brings, so the crystal may be unstable against one.", "The hull is built from a list of measured and predicted phases of these elements, in the same method. Most of those were relaxed by a learned potential and then loosely by DFT, which in a few left the potential's cell as it was.", "In our tests the cohesive energies of 22 transition metals missed by 0.4 eV per atom on average, and a compound carries its elements' errors in proportion.", "The states at the Fermi level are averaged over about 0.1 eV.", "A label such as Ti1 counts that element's sites, in the structure's order.", "The formation energy is relative to ω-Ti (lower in r²SCAN than its usual form), ferromagnetic fcc Co (lower in r²SCAN than its usual form) and fcc Al.", "Our list of phases has no other structure of this formula, so none was compared.", "r²SCAN puts the magnetic metals Cr, Fe and Co too low in energy beside many of their compounds, so one that has been made can seem unstable, most of all where that element is among its competing phases. In our tests, the formation energies of CoSb, Co₂P, Zr₂Co, HfCo₂, FeGe, FeSi and Cr₃Si lay about 0.1 to 0.2 eV per atom above measured ones, but those of Pt's alloys with Cr or Fe (CrPt₃, FePt, FePt₃ and Fe₃Pt) lay about as far below.", "r²SCAN can give a metal moments that are too large, or that the real one lacks, and can choose the wrong order."], "values": {"formation_energy_eV_per_atom": -0.461, "energy_above_hull_meV_per_atom": 16, "cohesive_energy_eV_per_atom": 4.74, "band_gap_eV": 0.0, "states_at_fermi_level_per_eV_per_atom": 0.48, "unenhanced_sommerfeld_coefficient_mJ_per_K2_per_mol_of_atoms": 1.13, "density_g_per_cm3": 4.62, "volume_Å3_per_atom": 15.06, "magnetic_order": "antiferromagnetic", "kind_of_order_is_decided_in_this_method": true, "net_moment_μB_per_formula_unit": 0.0, "dimensions_of_bonding": 3, "is_polar": false, "nearest_neighbours_Å": {"Ti–Co": 2.45, "Co–Al": 2.61, "Ti–Al": 2.74}, "neighbours": {"Ti1": "8 Al at 2.76 Å and 4 Ti (2 at 2.96 and 2 at 2.97 Å) [cuboctahedron]", "Ti2 and Ti4": "4 Co at 2.49 to 2.50 Å, 6 Al at 2.78 to 2.94 Å and 4 Ti (2 at 2.97 and 2 at 3.34 Å)", "Ti3": "8 Al (4 at 2.86 and 4 at 2.88 Å) and 5 Ti (1 at 2.96, 2 at 2.97 and 2 at 3.07 Å)", "Ti5": "2 Co at 2.45 Å (75° apart), 6 Al (2 at 2.74, 2 at 2.76 and 2 at 2.82 Å) and 4 Ti (1 at 2.86, 2 at 2.97 and 1 at 3.07 Å)", "Co": "6 Ti (2 at 2.45, 2 at 2.49 and 2 at 2.50 Å) and 3 Al (1 at 2.61, 1 at 2.64 and 1 at 2.78 Å)", "Al1": "4 Co at 2.78 Å, 8 Ti (4 at 2.78 and 4 at 2.79 Å) and 2 Al at 2.97 Å", "Al2 and Al3": "1 Co at 2.61 to 2.64 Å, 3 Al at 2.65 to 2.97 Å and 8 Ti at 2.74 to 2.94 Å [anticuboctahedron]"}, "shortest_distances_of_other_pairs_Å": {"Co–Co": 2.97}, "lowest_mixture_of_other_formulas": [{"formula": "Ti13Co8Al9", "space_group": "R3m", "share_of_atoms": 0.625, "formation_energy_eV_per_atom": -0.497, "structure_is_from": "the Materials Project"}, {"formula": "TiAl", "space_group": "P4/mmm", "share_of_atoms": 0.375, "formation_energy_eV_per_atom": -0.444, "structure_is_from": "the Materials Project"}], "energy_above_that_mixture_meV_per_atom": 16}, "structure": {"cell": {"a": 12.777, "b": 19.068, "c": 2.967}, "sites": [["Ti", "2a", 0, 0, 0], ["Ti", "4g", 0.3148, 0, 0], ["Ti", "4i", 0, 0.1554, 0], ["Ti", "4i", 0, 0.3766, 0], ["Ti", "8p", 0.2386, 0.1754, 0], ["Co", "8q", 0.1542, 0.3972, 0.5], ["Al", "2c", 0.5, 0, 0.5], ["Al", "8q", 0.1038, 0.2631, 0.5], ["Al", "8q", 0.147, 0.0716, 0.5]], "relaxed_in": "r²SCAN", "before_relaxation": {"source": "a calculated one from the Alexandria database", "space_group": "Cmmm", "cell": {"a": 12.76, "b": 19.058, "c": 3}, "sites": [["Ti", "2a", 0, 0, 0], ["Ti", "4g", 0.3152, 0, 0], ["Ti", "4i", 0, 0.1561, 0], ["Ti", "4i", 0, 0.377, 0], ["Ti", "8p", 0.2395, 0.1747, 0], ["Co", "8q", 0.1545, 0.3969, 0.5], ["Al", "2c", 0.5, 0, 0.5], ["Al", "8q", 0.1043, 0.2625, 0.5], ["Al", "8q", 0.1462, 0.0718, 0.5]]}}, "notes_on_the_results": {"notes": ["The relaxed crystal is itself among the listed phases, one from Alexandria."]}, "run_times": {"relaxation_and_ground_state": ["The learned potential PET-OMat, first guess at the structure, which DFT may not use (24 atoms): 9 s on 4 vCPUs (AMD EPYC).", "r²SCAN single point (24 atoms, 24 k-points, spin-polarised): 48 s on 4 vCPUs (Intel Xeon).", "r²SCAN single point, 20 runs: from 12 s (24 atoms, 126 k-points, light settings) to 2.4 min (48 atoms, 72 k-points, spin-polarised, light settings) on 16 vCPUs (Intel Xeon), summing to 23 min.", "r²SCAN relaxation, 2 runs (24 atoms, spin-polarised): 73 s (126 k-points, 4 steps) and 1.8 min (108 k-points, 6 steps) on 16 vCPUs (Intel Xeon).", "r²SCAN single point, 3 runs (48 atoms, spin-polarised, light settings): from 2.0 min to 3.2 min (both of those: 81 k-points) on 16 vCPUs (Intel Xeon), summing to 7.5 min.", "r²SCAN single point with band energies (24 atoms, 240 k-points, bands at 211 k-points, spin-polarised): 2.4 min on 16 vCPUs (Intel Xeon).", "Together these used 9.7 vCPU-hours."]}}